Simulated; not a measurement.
{"formula": "ZrCo4Ga", "space_group": "F-43m", "property": "relaxed structure and formation energy", "method": {"name": "r²SCAN", "program": "dft", "known_error": "On magnetic metals in our tests, it missed measured formation enthalpies by 0.08 eV per atom and volumes by 2% on average. Its competing phases and elements may have used any of our builds. Put on one zero, their energies agreed within 0.13 meV per atom in nine of ten, but about one magnetic run in fifty ended in another state."}, "notes": ["A learned potential took the relaxation's first steps, and DFT finished it. No distortion of lower symmetry was looked for, except any that an order of spins or orbitals brings, so the crystal may be unstable against one.", "The hull is built from a list of measured and predicted phases of these elements, in the same method. Most of those were relaxed by a learned potential and then loosely by DFT, which in a few left the potential's cell as it was.", "In our tests the cohesive energies of 22 transition metals missed by 0.4 eV per atom on average, and a compound carries its elements' errors in proportion.", "The states at the Fermi level are averaged over about 0.1 eV.", "The formation energy is relative to ω-Zr (lower in r²SCAN than its usual form), ferromagnetic fcc Co (lower in r²SCAN than its usual form) and α-Ga.", "Our list of phases has no other structure of this formula, so none was compared.", "r²SCAN puts the magnetic metals Cr, Fe and Co too low in energy beside many of their compounds, so one that has been made can seem unstable, most of all where that element is among its competing phases. In our tests, the formation energies of CoSb, Co₂P, Zr₂Co, HfCo₂, FeGe, FeSi and Cr₃Si lay about 0.1 to 0.2 eV per atom above measured ones, but those of Pt's alloys with Cr or Fe (CrPt₃, FePt, FePt₃ and Fe₃Pt) lay about as far below.", "r²SCAN can give a metal moments that are too large, or that the real one lacks, and can choose the wrong order."], "values": {"formation_energy_eV_per_atom": -0.198, "energy_above_hull_meV_per_atom": 91, "cohesive_energy_eV_per_atom": 4.77, "band_gap_eV": 0.0, "states_at_fermi_level_per_eV_per_atom": 1.41, "unenhanced_sommerfeld_coefficient_mJ_per_K2_per_mol_of_atoms": 3.32, "density_g_per_cm3": 8.35, "volume_Å3_per_atom": 13.15, "magnetic_order": "ferromagnetic", "kind_of_order_is_decided_in_this_method": true, "net_moment_μB_per_formula_unit": 6.39, "dimensions_of_bonding": 3, "is_polar": false, "nearest_neighbours_Å": {"Co–Co": 2.4, "Co–Ga": 2.82, "Zr–Co": 2.82}, "neighbours": {"Zr": "12 Co at 2.82 Å and 4 Ga at 2.95 Å", "Co": "6 Co (3 at 2.40 and 3 at 2.41 Å), 3 Zr at 2.82 Å and 3 Ga at 2.82 Å [icosahedron]", "Ga": "12 Co at 2.82 Å and 4 Zr at 2.95 Å"}, "lowest_mixture_of_other_formulas": [{"formula": "Co2ZrGa", "space_group": "Fm-3m", "share_of_atoms": 0.667, "formation_energy_eV_per_atom": -0.434, "structure_is_from": "the Materials Project"}, {"formula": "Co", "share_of_atoms": 0.333}], "energy_above_that_mixture_meV_per_atom": 91}, "structure": {"cell": {"a": 6.809}, "sites": [["Zr", "4a", 0, 0, 0], ["Co", "16e", 0.6253, 0.6253, 0.6253], ["Ga", "4c", 0.25, 0.25, 0.25]], "relaxed_in": "r²SCAN", "before_relaxation": {"source": "a calculated one from the Alexandria database", "space_group": "F-43m", "cell": {"a": 6.772}, "sites": [["Zr", "4a", 0, 0, 0], ["Co", "16e", 0.624, 0.624, 0.624], ["Ga", "4c", 0.25, 0.25, 0.25]]}}, "notes_on_the_results": {"notes": ["The relaxed crystal is itself among the listed phases, one from Alexandria."]}, "run_times": {"relaxation_and_ground_state": ["The learned potential PET-OMat, first guess at the structure, which DFT may not use (6 atoms): 7 s on 4 vCPUs (AMD EPYC).", "r²SCAN single point, 2 runs (6 atoms, spin-polarised): 12 s (5×5×5 k-mesh) and 28 s (8×8×8 k-mesh, light settings) on 4 vCPUs (AMD EPYC).", "r²SCAN relaxation (6 atoms, 8×8×8 k-mesh, spin-polarised, 9 steps): 25 s on 4 vCPUs (AMD EPYC).", "r²SCAN relaxation, 4 runs (spin-polarised): from 12 s (6 atoms, 8×8×8 k-mesh, 2 steps) to 34 s (12 atoms, 256 k-points, 8 steps) on 16 vCPUs (AMD EPYC), summing to 97 s.", "r²SCAN single point, 10 runs: from 5 s (6 atoms, 8×8×8 k-mesh, light settings) to 37 s (12 atoms, 256 k-points, spin-polarised, light settings) on 4 vCPUs (AMD EPYC), summing to 3.2 min.", "r²SCAN single point (12 atoms, 500 k-points, spin-polarised): 7 s on 16 vCPUs (AMD EPYC).", "r²SCAN single point with band energies (6 atoms, 10×10×10 k-mesh, bands at 108 k-points, spin-polarised): 29 s on 4 vCPUs (AMD EPYC).", "Together these used 47 vCPU-minutes."]}}